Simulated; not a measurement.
{"formula": "CaPdO3", "space_group": "P2_1/m", "property": "spin–orbit splittings at the band edges", "method": {"name": "r²SCAN with spin–orbit coupling", "program": "dft", "known_error": "In our tests on 11 semiconductors with no atom heavier than tellurium, r²SCAN's split-off energies were typically 5% under the measured ones (in Carrier and Wei, arXiv:cond-mat/0403409), while its gaps are usually too narrow, and its spin splittings have had only one test against measurement (Sakano et al., arXiv:1205.3005)."}, "notes": ["The bands, and so the gap, were made self-consistent with spin–orbit coupling, with no atom moved.", "The crystal has an inversion, which with time reversal keeps every level twofold, so no band's spins are split.", "Coordinates of k are in the reciprocal axes of the conventional cell."], "caution": "The crystal's structure or ground state is in some doubt; see the notes after the results.", "values": {"r²SCAN_gap_without_the_coupling_eV": 0.77, "r²SCAN_gap_with_the_coupling_eV": 0.77, "valence_top_at": "zone-boundary point k = (0, 0, 0.5)", "conduction_bottom_at": "near k = (0.04, 0.36, −0.25)", "valence_spin_splitting_meV": 0, "valence_spin_splitting_coefficient_α_eV_Å": 0, "conduction_spin_splitting_meV": 0, "conduction_spin_splitting_coefficient_α_eV_Å": 0}, "structure": {"cell": {"a": 8.906, "b": 3.127, "c": 12.464, "beta": 102.61}, "sites": [["Ca", "2e", 0.0083, 0.25, 0.3498], ["Ca", "2e", 0.3337, 0.25, 0.0573], ["Ca", "2e", 0.3921, 0.25, 0.3387], ["Pd", "2e", 0.0045, 0.25, 0.8948], ["Pd", "2e", 0.3569, 0.25, 0.8062], ["Pd", "2e", 0.7325, 0.25, 0.4583], ["O", "2e", 0.1235, 0.25, 0.78], ["O", "2e", 0.1183, 0.25, 0.1776], ["O", "2e", 0.1235, 0.25, 0.5453], ["O", "2e", 0.4107, 0.25, 0.5408], ["O", "2e", 0.5835, 0.25, 0.8089], ["O", "2e", 0.6066, 0.25, 0.0849], ["O", "2e", 0.6551, 0.25, 0.2947], ["O", "2e", 0.7871, 0.25, 0.6208], ["O", "2e", 0.8795, 0.25, 0.0148]], "relaxed_in": "r²SCAN", "starting_structure": "a guess, made by putting other elements into another crystal's structure, and relaxing or resizing it with learned potentials"}, "ground_state": {"method": "r²SCAN", "program": "dft", "energy_above_hull_meV_per_atom": 0, "magnetic_order": "none"}, "notes_on_the_results": {"notes": ["Without the coupling, neither edge is a threefold level that lies clear of the other bands, so no split-off energy is given.", "The remaining notes are on the crystal's structure and ground state.", "An estimate puts this formula's other structure higher. It rests on a stored DFT result in the DFT code's r²SCAN+rVV10, shifted by a fit to the scale of the DFT code's r²SCAN. Only the shift depends on a structure that a learned potential relaxed.", "In our tests on compounds of Rh, Ir, Pd, Pt or Au with oxygen or a halogen, so narrow a gap in r²SCAN was typically 45 to 65% narrower than HSE06's, which may itself be too wide."]}, "run_times": {"this_property": ["r²SCAN+SOC single point with band energies (30 atoms, 48 k-points, with a search for the band edges over many further k-points): 40 s on 16 vCPUs (AMD EPYC)."]}}